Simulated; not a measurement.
{"formula": "Ba2SiPo2S2", "space_group": "P2_1/m", "property": "relaxed structure and formation energy", "method": {"name": "r²SCAN+rVV10", "program": "our DFT code", "known_error": "On compounds with a large volume per atom in our tests, it missed measured formation enthalpies by 0.06 eV per atom and volumes by 1.7% on average."}, "notes": ["A learned potential took the relaxation's first steps, and DFT finished it. No distortion of lower symmetry was looked for, except any that an order of spins or orbitals brings, so the crystal may be unstable against one.", "The values with spin–orbit coupling rest on a further run, with no atom moved. All the others leave it out. In our tests on six compounds, our DFT code and VASP differed by 0.01 eV per atom on average in the coupling's effect on the formation energy.", "The hull is built from a list of measured and predicted phases of these elements, in the same method. Most of those were relaxed by a learned potential and then loosely by DFT, which in a few left the potential's cell as it was.", "Without spin–orbit coupling, which lowers free atoms of Tl, Pb, Bi and Po, the cohesive energy is too high.", "The density takes Po's mass number as 209.", "A label such as Ba1 counts that element's sites, in the structure's order.", "Our list of phases has no other structure of this formula, so none was compared.", "Nearly all the compounds of Po from which the hull is built are copies of like elements' compounds, so a missing competing phase is likelier than usual.", "Polonium has no stable isotope, so this crystal is radioactive.", "Without spin–orbit coupling, the gap in r²SCAN+rVV10 of a compound of Pb, Bi or Po can be far wider than the real one, as it is in PbTe and Bi₂Te₃.", "With spin–orbit coupling a gap in r²SCAN+rVV10 is usually too narrow, so it needn't be nearer the real one than the gap without."], "structure": {"cell": {"a": 7.353, "b": 7.08, "c": 9.154, "beta": 108.11}, "sites": [["Ba", "2e", 0.2016, 0.25, 0.0517], ["Ba", "2e", 0.2104, 0.25, 0.5509], ["Si", "2e", 0.7923, 0.25, 0.6974], ["Po", "2e", 0.6202, 0.25, 0.402], ["Po", "2e", 0.6169, 0.25, 0.9064], ["S", "4f", 0.0205, 0.5115, 0.2544]], "relaxed_in": "r²SCAN+rVV10", "before_relaxation": {"source": "a guess, made by putting other elements into another crystal's structure, with its cell estimated from like compounds, by learned potentials and a fit to DFT's volumes", "space_group": "P2_1/m", "cell": {"a": 7.39, "b": 7.111, "c": 9.292, "beta": 108.15}, "sites": [["Ba", "2e", 0.1995, 0.25, 0.0502], ["Ba", "2e", 0.2082, 0.25, 0.5513], ["Si", "2e", 0.7903, 0.25, 0.6966], ["Po", "2e", 0.6239, 0.25, 0.4058], ["Po", "2e", 0.6237, 0.25, 0.9066], ["S", "4f", 0.0235, 0.5137, 0.2553]]}}, "values": {"formation_energy_eV_per_atom": -1.499, "energy_above_hull_meV_per_atom": 0, "cohesive_energy_eV_per_atom": 4.4, "band_gap_eV": 1.16, "gap_is_direct": false, "least_direct_gap_eV": 1.37, "density_g_per_cm3": 5.75, "volume_Å3_per_atom": 32.36, "magnetic_order": "none", "formation_energy_with_spin_orbit_eV_per_atom": -1.449, "band_gap_with_spin_orbit_eV": 0.77, "least_direct_gap_with_spin_orbit_eV": 0.99, "dimensions_of_bonding": 3, "is_polar": false, "nearest_neighbours_Å": {"Si–S": 2.14, "Si–Po": 2.6, "Ba–S": 3.19}, "neighbours": {"Ba1": "4 S (2 at 3.19 and 2 at 3.24 Å) [BaS₄, all to one side, with angles of 63, 71, 91 and 128°]", "Ba2": "4 S (2 at 3.22 and 2 at 3.28 Å) [BaS₄, all to one side, with angles of 62, 70, 90 and 126°]", "Si": "2 S at 2.14 Å (104° apart) and 2 Po at 2.60 and 2.62 Å", "Po1": "1 Si at 2.60 Å", "Po2": "1 Si at 2.62 Å", "S": "1 Si at 2.14 Å and 4 Ba at 3.19 to 3.28 Å [SSiBa₄ square pyramid]"}, "shortest_distances_of_other_pairs_Å": {"Ba–Po": 3.67, "Ba–Si": 3.68}, "lowest_mixture_of_other_formulas": [{"formula": "Ba2SiS4", "space_group": "P2_1/m", "share_of_atoms": 0.5, "formation_energy_eV_per_atom": -1.919, "structure_is_by_analogy": true}, {"formula": "BaPo3", "space_group": "P4/mbm", "share_of_atoms": 0.286, "formation_energy_eV_per_atom": -0.947, "structure_is_by_analogy": true}, {"formula": "BaPo", "space_group": "Fm-3m", "share_of_atoms": 0.143, "formation_energy_eV_per_atom": -1.865, "structure_is_by_analogy": true}, {"formula": "Si", "share_of_atoms": 0.071}], "energy_above_that_mixture_meV_per_atom": -3}, "notes_on_the_results": {"notes": ["Through its 4 S, each Ba shares edges with 4 Ba, and corners with 4 Ba (Ba–S–Ba 173 to 175°). That count leaves out Si and Po.", "The strongest bonds, judged by their lengths, form a three-dimensional network only if contacts that aren't among the listed neighbours are counted too, of which the shortest is Ba–Po at 3.67 Å.", "The formation energy is relative to bcc Ba, diamond Si, simple cubic Po and orthorhombic S₈.", "The relaxed crystal is itself among the listed phases, one built by analogy with a form of Ba₂SiTe₂S₂.", "No moments survive from a start with parallel spins.", "The band gap is indirect, from Γ to the zone-boundary point k = (0.5, 0, 0). The least direct gap lies at Γ. Here k is in the reciprocal axes of the conventional cell."]}, "run_times": {"relaxation_and_ground_state": ["The learned potential PET-MAD, first guess at the structure, which DFT may not use (14 atoms): 17 s on 4 vCPUs (AMD EPYC).", "Our DFT code, r²SCAN+rVV10 single point, 2 runs (14 atoms): 35 s (18 k-points) and 1.7 min (24 k-points, spin-polarised) on 4 vCPUs (Intel Xeon).", "Our DFT code, r²SCAN+rVV10 single point (14 atoms, 90 k-points): 14 s on 16 vCPUs (AMD EPYC).", "Our DFT code, r²SCAN+rVV10 relaxation (14 atoms, 24 k-points, 8 steps): 38 s on 16 vCPUs (AMD EPYC).", "Our DFT code, r²SCAN+rVV10 single point with band energies, 2 runs (14 atoms, 24 k-points): 12 s (bands at 20 k-points) and 26 s (bands at 76 k-points) on 16 vCPUs (Intel Xeon).", "Our DFT code, r²SCAN+rVV10+SOC single point with band energies, 2 runs (14 atoms, 18 k-points): 1.9 min (bands at 12 k-points) and 14 min (with a search for the band edges over many further k-points) on 16 vCPUs (Intel Xeon).", "Together these used 4.8 vCPU-hours."]}}